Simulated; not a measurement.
{"formula": "Y3Au7Al4", "space_group": "C2/m", "property": "Bader charges", "method": {"name": "r²SCAN, with Bader's analysis of the density", "program": "our DFT code", "known_error": "In our tests on over 100 crystals, our DFT code's and VASP's mean charges of an element differed by 0.01 e in the median, and by about 0.3 e at most, in perchlorates, where our DFT code's match a calculation with all the electrons."}, "notes": ["Sites are numbered by element in the order of the structure's list, and are given only where an element's atoms differ by 0.05 e or more.", "A Bader charge is not an oxidation state: in a salt it's usually smaller, and in an alloy it also counts how the atoms share the space.", "Our own script averages the atoms' charges, and gives any maximum of the density on a bond between two like atoms of a non-metal or metalloid to those atoms.", "Electrons between the atoms, as in an electride, count as an atom's unless the density has a maximum there.", "The values leave out spin–orbit coupling."], "values": {"mean_charges_e": {"Y": 1.78, "Au": -1.66, "Al": 1.57}, "charges_of_unlike_sites_e": {"Au1": -1.09, "Au2": -1.86, "Au3": -2.18, "Au4": -1.24, "Al1": 1.4, "Al2": 1.74}, "mean_basin_volumes_Å3": {"Y": 15.6, "Au": 27.1, "Al": 8.9}}, "structure": {"cell": {"a": 16.263, "b": 4.345, "c": 9.463, "beta": 125.68}, "sites": [["Y", "2a", 0, 0, 0], ["Y", "4i", 0.3182, 0, 0.3236], ["Au", "2c", 0, 0, 0.5], ["Au", "4i", 0.137, 0, 0.4014], ["Au", "4i", 0.3166, 0, 0.9416], ["Au", "4i", 0.4961, 0, 0.271], ["Al", "4i", 0.1297, 0, 0.8534], ["Al", "4i", 0.3249, 0, 0.6833]], "relaxed_in": "r²SCAN", "starting_structure": "a calculated one from the Alexandria database"}, "ground_state": {"method": "r²SCAN", "program": "our DFT code", "energy_above_hull_meV_per_atom": 48, "magnetic_order": "none"}, "run_times": {"this_property": ["Our DFT code, r²SCAN single point with Bader charges (14 atoms, 324 k-points): 20 s on 16 vCPUs (AMD EPYC)."]}}